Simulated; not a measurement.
{"formula": "ZrPt2Au", "space_group": "I-4m2", "property": "electric field gradients and quadrupole couplings", "method": {"name": "r²SCAN", "program": "our DFT code", "known_error": "In our tests on 74 crystals, 83 quadrupole couplings of various elements lay typically 10% from the measured ones, and within 25% four times in five, though small ones can be far off."}, "notes": ["The gradients are for atoms at rest. Vzz is the tensor's principal value of largest size. A coupling is the size of eQVzz/h, for the isotope's tabulated quadrupole moment Q (Stone, IAEA, INDC(NDS)-0833, 2021). A site's number counts its element's sites in the structure's order. The gradients are calculated with harder PAW data than usual, which can change the gradients at elements other than Au by about a tenth.", "Spin–orbit coupling is left out, which can move the gradients at and beside Pt and Au. In our tests it moved some heavy elements' by next to nothing, and Bi's in Bi₂Se₃ by over half."], "caution": "Some of these results are doubtful; see the notes after them.", "structure": {"cell": {"a": 3.973, "c": 8.545}, "sites": [["Zr", "2a", 0, 0, 0], ["Pt", "2b", 0, 0, 0.5], ["Pt", "2c", 0, 0.5, 0.25], ["Au", "2d", 0, 0.5, 0.75]], "relaxed_in": "r²SCAN", "starting_structure": "a calculated one from the Alexandria database"}, "values": {"sites": {"Zr": {"Vzz_1e21_V_per_m2": -1.16, "asymmetry": 0.0, "isotope": "91Zr", "quadrupole_coupling_size_MHz": 4.95, "highest_NQR_line_MHz": 1.48}}}, "ground_state": {"method": "r²SCAN", "program": "our DFT code", "energy_above_hull_meV_per_atom": 53, "magnetic_order": "none"}, "notes_on_the_results": {"notes": ["At Au, a coarser mesh of k-points changes the gradient by 13%.", "By Löwdin's projections, Au's d orbitals hold 9.56 electrons, and dxy + dx²−y² − (dxz + dyz)/2 − dz² is 0.00, with z along the axis of Vzz. These counts move charge from anions to cations, so they compare only between sites with like neighbours, and to about 0.03 electron. A positive imbalance makes Vzz more positive, but uneven p orbitals, which aren't counted, often outweigh it.", "The gradient at Pt1 and Pt2 is what is left of large parts that cancel. In our repeats of gradients over 0.3 × 10²¹ V/m² that passed our other checks, our DFT code's and VASP's sizes differed by over a quarter at 3 of 36 sites of Pd and 12 of 55 of Pt.", "At Zr, Pt1 and Pt2, a coarser mesh of k-points may change the gradient by up to a quarter, or by 0.04 × 10²¹ V/m² where it is small."]}, "run_times": {"this_property": ["Our DFT code, r²SCAN single point with electric field gradients (4 atoms, 16,000 k-points, 800 eV cutoff): 1.7 min on 16 vCPUs (Intel Xeon).", "Our DFT code, r²SCAN single point with electric field gradients (4 atoms, 6,615 k-points, 800 eV cutoff): 1.9 min on 4 vCPUs (Intel Xeon).", "Our DFT code, r²SCAN single point (4 atoms, 3,200 k-points): 41 s on 4 vCPUs (Intel Xeon).", "Together these used 37 vCPU-minutes."]}}